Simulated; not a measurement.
{"formula": "RbBeGaBr4", "space_group": "P2_1/m", "property": "Bader charges", "method": {"name": "r²SCAN+rVV10, with Bader's analysis of the density", "program": "our DFT code", "known_error": "In our tests on over 100 crystals, our DFT code's and VASP's mean charges of an element differed by 0.01 e in the median, and by about 0.3 e at most, in perchlorates, where our DFT code's match a calculation with all the electrons."}, "notes": ["A Bader charge is not an oxidation state: in a salt it's usually smaller, and in an alloy it also counts how the atoms share the space.", "Our own script averages the atoms' charges, and gives any maximum of the density on a bond between two like atoms of a non-metal or metalloid to those atoms.", "The remaining notes are on the crystal's structure and ground state.", "The gap of a halide in r²SCAN+rVV10 is typically 25 to 35% too narrow, by our tests."], "values": {"mean_charges_e": {"Rb": 0.86, "Be": 1.69, "Ga": 0.7, "Br": -0.81}, "mean_basin_volumes_Å3": {"Rb": 28.6, "Be": 2.1, "Ga": 23.9, "Br": 37.5}}, "structure": {"cell": {"a": 6.441, "b": 7.117, "c": 9.618, "beta": 111.95}, "sites": [["Rb", "2e", 0.1661, 0.25, 0.4052], ["Be", "2e", 0.6798, 0.25, 0.7891], ["Ga", "2e", 0.2964, 0.25, 0.9749], ["Br", "2e", 0.8739, 0.25, 0.0332], ["Br", "2e", 0.9076, 0.25, 0.668], ["Br", "4f", 0.5283, 0.4997, 0.2689]], "relaxed_in": "r²SCAN+rVV10", "starting_structure": "a calculated one from the Alexandria database"}, "ground_state": {"method": "r²SCAN+rVV10", "program": "our DFT code", "energy_above_hull_meV_per_atom": 47, "magnetic_order": "none"}, "run_times": {"this_property": ["Our DFT code, r²SCAN+rVV10 single point with Bader charges (14 atoms, 96 k-points): 18 s on 16 vCPUs (Intel Xeon)."]}}